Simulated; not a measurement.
{"formula": "Ba2AuGe3", "space_group": "P-6m2", "property": "optical response and colour of a metal", "method": {"name": "r²SCAN", "program": "dft", "known_error": "In our tests on 21 metals, its reflectance near 633 nm missed the measured one by 4 percentage points in the median, but by 19 to 28 in copper, TiN and AuAl₂, and in an earlier test by 38 in VN."}, "notes": ["The spectrum is that of independent particles, without local fields or spin–orbit coupling. The free electrons' damping isn't calculated, but taken as 0.1 eV. The transitions between bands are smeared by 0.1 eV, and their lifetimes, which would smooth peaks and dips, are left out.", "A reflectance is a flat surface's at normal incidence, and the colour is that of its mirror reflection in daylight. They and ε are means over polarisations. The film is free-standing and has that mean ε, and the sunlight is AM1.5G. The sphere is far smaller than the wavelength, and a value for a range is a mean over photon energy. The dip is the lowest clear local minimum from 390 to 750 nm, and its place is only rough.", "These are the figures of the magnetic order that is given, and can change much with that order. The plasma energy and colour can be far off if the moments are false.", "The lowest plasmon is taken as the first energy at which ε₁ rises through zero with an ε₂ under 2, or under 5 if that zero is sharp. The strongest peak of energy loss can lie far higher. Over 8 eV ε₁ often grazes zero, so the plasmon can be many eV wide, and another zero could have counted. Its energy hasn't been tested against measurement."], "caution": "The crystal's structure or ground state is in some doubt; see the notes after the results.", "structure": {"cell": {"a": 4.461, "c": 9.887}, "sites": [["Ba", "2g", 0, 0, 0.2443], ["Au", "1c", "1/3", "2/3", 0], ["Ge", "1d", "1/3", "2/3", 0.5], ["Ge", "1e", "2/3", "1/3", 0], ["Ge", "1f", "2/3", "1/3", 0.5]], "relaxed_in": "r²SCAN", "starting_structure": "a guess, made by putting other elements into another crystal's structure, and relaxing or resizing it with learned potentials"}, "values": {"unscreened_plasma_energy_of_free_electrons_eV": 3.96, "least_unscreened_plasma_energy_over_polarisations_eV": 1.31, "polarisation_of_plasmon_and_onset": "across c", "lowest_plasmon_eV": 11.22, "interband_onset_eV": null, "reflectance_percent": {"450 nm": 37, "550 nm": 50, "633 nm": 53, "650 nm": 52}, "permittivity_at_633_nm": {"ε1": -3.1, "ε2": 14}, "dip_in_reflectance": {"wavelength_nm": 500, "reflectance_percent": 32}, "interband_ε2": {"0.5 eV": 23, "0.75 eV": 15, "1 eV": 14, "1.25 eV": 14, "1.5 eV": 16, "2 eV": 13, "3 eV": 11, "5 eV": 6.1}, "plasmonic_quality_−ε1/ε2_at_633_nm": 0.22, "colour_CIELAB": {"L*": 74, "a*": 8, "b*": 12, "C*": 14}, "sunlight_absorbed_by_an_opaque_piece_percent": 49, "daylight_through_a_10_nm_film_percent": 45, "width_of_hyperbolic_range_eV": 0.05, "absorption_of_a_small_sphere_in_water_um2_per_um3": {"400 to 700 nm": 20, "700 to 1350 nm": 6.3}, "mean_interband_ε2_from_800_to_2500_nm": 15}, "ground_state": {"method": "r²SCAN", "program": "dft", "energy_above_hull_meV_per_atom": 105, "magnetic_order": "ferromagnetic", "kind_of_order_is_decided_in_this_method": false}, "notes_on_the_results": {"notes": ["The free electrons' plasma energy is 3.96 eV (4.8 across c and 1.3 along c). The plasmon is given for light polarised across c, where the crystal conducts best. That polarisation's ε₁ first rises through zero at 2.40 eV, but with an ε₂ of 5.9 that is too damped to count as a plasmon. The lowest zero that is sharp, or has little loss, is the plasmon at 11.22 eV.", "Up to 8 eV, the mean ε₂ of the transitions between bands has local peaks of 17 at 1.6 eV and 11 at 2.9 eV. For light polarised across c, the ε₂ of the transitions between bands is already over 1 at 0.3 eV, the lowest energy that is looked at, so no onset is given. A clear window, in which it stays under 1 just above the plasmon, is looked for only where the plasmon lies under 5 eV.", "At 633 nm, by axis, ε is −7.8 + 16i across c and 6.3 + 9.4i along c. Depending on the polarisation, it reflects 62% across c and 35% along c, a contrast of 27 points.", "Between 0.5 and 5 eV, a small sphere of it in water absorbs with its most prominent peak at 2.32 eV, where its cross-section for each volume is 34 μm² per μm³ and ε is −2.7 + 5.5i for the polarisation that absorbs most. By 5 eV that cross-section has risen further, to 73. The sphere's plasmon needs ε₁ near −3.5 and a small ε₂.", "From 0.83 eV to 0.88 eV the crystal is hyperbolic: ε₁ is negative for one polarisation and positive for another, and in both larger in size than ε₂. The loss matters least at 0.86 eV, where ε is −24 + 23i across c and 7.8 + 7.4i along c. Its lower end is set by the positive ε₁, and just beyond it ε is 7.7 + 7.8i along c. Its upper end is set by the negative ε₁, and just beyond it ε is −22 + 22i across c.", "The remaining notes are on the crystal's structure and ground state.", "The crystal lies 105 meV per atom above another structure of this formula, one from OQMD in space group Fmmm.", "DFT often gives a metal weak moments that the real one lacks, so this one's may not be real.", "Spin–orbit coupling takes the ground state's density of states at the Fermi level from 0.78 to 0.62 per eV per atom. So large a change may come from a sharp peak, and is then unreliable."]}, "run_times": {"this_property": ["r²SCAN single point with independent-particle optics (6 atoms, 605 k-points, 99 bands, k·p interpolation between the k-points, spin-polarised): 3.0 min on 4 vCPUs (Intel Xeon)."]}}